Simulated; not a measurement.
{"formula": "Tl2Cr2VSe6", "space_group": "C2/m", "property": "band gap", "method": {"name": "HSE06, without phonons or spin–orbit coupling", "program": "dft", "known_error": "In our tests HSE06 left no gap in two magnets that are measured to have one of about 1 eV or more."}, "notes": ["The calculation keeps the crystal's symmetry, so it could miss a gap that needs orbitals or charges to order, or atoms to pair.", "The remaining notes are on the crystal's structure and ground state.", "Without a U, r²SCAN can turn an insulating sulfide or selenide with moments into a metal, as r²SCAN did GaV₄S₈ in our tests, though most such metals had no gap in HSE06 either.", "r²SCAN can give a metal moments that are too large, or that the real one lacks, and can choose the wrong order."], "values": {"band_gap_eV": 0.0}, "structure": {"cell": {"a": 6.458, "b": 11.02, "c": 7.875, "beta": 105.94}, "sites": [["Tl", "4g", 0, 0.1643, 0], ["Cr", "4h", 0, 0.3288, 0.5], ["V", "2c", 0, 0, 0.5], ["Se", "4i", 0.2758, 0, 0.3187], ["Se", "8j", 0.232, 0.165, 0.685]], "relaxed_in": "r²SCAN", "starting_structure": "a calculated one from the Alexandria database"}, "ground_state": {"method": "r²SCAN", "program": "dft", "energy_above_hull_meV_per_atom": 33, "band_gap_eV": 0.0, "band_gap_with_spin_orbit_eV": 0.0, "magnetic_order": "ferromagnetic"}, "notes_on_the_results": {"notes": ["Neither spin has a gap at the Fermi level in HSE06."]}, "run_times": {"this_property": ["HSE06 single point with band energies, 2 runs (11 atoms, 63 k-points, bands at 16 k-points, spin-polarised): 3.5 to 5.8 min each on 16 vCPUs (Intel Xeon).", "PBEsol+U single point, 6 runs (11 atoms, 12 k-points, spin-polarised): 13 to 23 s each on 4 vCPUs (Intel Xeon), summing to 1.8 min.", "PBEsol+U search for the lowest filling of the orbitals (11 atoms, 12 k-points, spin-polarised, light settings): 89 s on 4 vCPUs (Intel Xeon).", "Together these used 2.7 vCPU-hours."]}}